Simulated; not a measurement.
{"step": "cyclo[CCCHCHCH]* → cyclo[CCCCHCH]* + H*", "face": "RuAl(100)", "about": "Part of a network of reactions for the thermal atomic layer deposition of RuAl on itself. The slab was cut from the crystal at rev-vdW-DF2's lattice (a = 2.993 Å), and is 8.8 Å thick, with its lowest 57% of atoms held and Al outermost. In rev-vdW-DF2 it had the lowest surface energy of 8 endings of 5 low-index faces that aren't polar, each in its smallest cell, at chemical potentials midway between those of the film's equilibria with its two neighbouring solids. In rev-vdW-DF2's tests of this slab with Cl, CO and an adatom, a finer k-mesh than the energies' moved an energy of adsorption by up to 0.02 eV (0.9%), a wider cell (where the site was the same) by 0.02 eV (0.9%), and more held layers by 0.02 eV (1.2%), where the percentages are of those energies' mean size.", "method": "Plane-wave PAW DFT in our DFT code. rev-vdW-DF2 made the structures and vibrations, from starts that learned potentials proposed, and r²SCAN+rVV10, optB88-vdW and RPBE are single points on those structures. optB88-vdW is close kin to rev-vdW-DF2, so their agreement shows little, and RPBE has no dispersion, so it binds large fragments too weakly. A star marks what is adsorbed. Each fragment is alone in its cell on a clean face, where a film that grows is crowded and rough. Energies are electronic, with no zero-point energy unless they say so. The slab is Al48Ru36, with its lowest 48 atoms held, in a cell of 1.07 nm² by 25 Å, with a dipole correction. Its k-mesh is 2×2 shifted for structures and 3×3 for energies, which are extrapolated from a Gaussian smearing of 0.2 eV. Each energy had a search for lower electronic states. rev-vdW-DF2's also tested for a magnet, and the other methods have spin only where it found one. Wavenumbers are with the slab held still, so by the reduced mass the stretch of a bond to one of its atoms is too low, by up to about half where that atom is much the lighter. Reactants and products are each at their lowest found, and apart, from runs that aren't among those timed here. Atoms count as bonded within 1.22 times the sum of their covalent radii plus 0.1 Å, and hollows of different stacking aren't told apart.", "search": "The learned potential PET-MAD began 18 scans and 40 guesses with the bonds half made, and refined the lowest, which it also tried at 24 other places. Another learned potential climbed from 32 copies of the lowest tops. DFT tried 3 of the lowest paths, and a lower one may exist. Moves between sites and conformers are taken to be faster than the step. One calculator jumped between all these structures, which is the likely cause of any warning on its trajectory's energy.", "known_errors": ["Against 15 barriers of small molecules on Ru, Rh, Ir and NiAl, derived from measurements (three are those of functionals that match molecular beams, one of them RPBE), the mean absolute error was 0.41 eV (46% of the mean size) in rev-vdW-DF2, 0.50 (55%) in r²SCAN+rVV10, 0.35 (39%) in optB88-vdW and 0.16 (18%) in RPBE. On average rev-vdW-DF2 put the 7 from the gas 0.56 eV (77%) too low, the 5 splittings on the surface 0.29 eV (31%) too low and the 3 recombinations 0.28 eV (22%) too high. In rev-vdW-DF2, 29 differences between them of over 0.2 eV (0.87 on average) were 58% off, and 86% had the right sign. So rev-vdW-DF2 missed our pass mark (0.2 eV and 25%, with differences under 50% off and 85% right in sign). RPBE met it. Trends between faces are barely tested. No measured case had a halogen, a precursor or a large ligand, or was on Mo or a silicide.", "A random 162 steps were searched again on PET-MAD alone, about three times as hard and from another seed. In rev-vdW-DF2 its top was over 0.1 eV lower (about 14% of a typical barrier) in 24, and that much higher in 11. Only 10 of the lower ones were converged saddles that lead to the products, and those were at most 0.5 eV lower.", "As a test of the program alone, VASP made r²SCAN+rVV10 single points on the same structures for 1099 steps of smaller fragments without spin. Its barriers differed from our DFT code's by a mean 0.004 eV (0.6% of their mean size), and by at most 0.03."], "outcome": "The top is a saddle that was converged on DFT's forces, with a negative curvature along its mode. DFT relaxations from its two sides gave the structures before and after it. Those could stop at 0.05 eV/Å, so either may be a shelf and no true minimum.", "top_above_the_reactants_eV": {"rev-vdW-DF2": 2.23, "r²SCAN+rVV10": 2.29, "optB88-vdW": 2.37, "RPBE": 2.21, "range": "0.16 eV, 7% of their mean size (0.14 eV without RPBE)"}, "reaction_energy_eV": {"rev-vdW-DF2": 1.35, "r²SCAN+rVV10": 1.64, "optB88-vdW": 1.27, "RPBE": 1.34, "range": "0.37 eV, 26% of their mean size (0.37 eV without RPBE)", "signs": "agree"}, "rates": {"about": "By transition-state theory, at kT/h over the highest in free energy of the top and the two sides, with no tunnelling, diffusion or count of equivalent paths. Where two fragments meet, a constant is per site, and is to be multiplied by both coverages. The adsorbate's atoms vibrate harmonically on a rigid slab, with imaginary modes and those under 50 cm⁻¹ raised to that, which understates the entropy of what is loosely bound.", "°C": [200, 300, 400], "forward": {"rev-vdW-DF2_zero_point_change_to_the_top_eV": -0.19, "rev-vdW-DF2_prefactor_over_the_top_at_300_°C_per_s": "1.8e+13", "log10_rate_constant_per_s": {"rev-vdW-DF2": [-8.5, -4.7, -1.9], "r²SCAN+rVV10": [-9.2, -5.2, -2.4], "optB88-vdW": [-10.1, -5.9, -3.0], "RPBE": [-8.4, -4.6, -1.8], "range": [1.7, 1.3, 1.2], "range_without_RPBE": [1.6, 1.2, 1.1]}}, "backward": {"rev-vdW-DF2_zero_point_change_to_the_top_eV": -0.05, "rev-vdW-DF2_prefactor_over_the_top_at_300_°C_per_s": "1.1e+13", "log10_rate_constant_per_s": {"rev-vdW-DF2": [4.3, 5.8, 6.9], "r²SCAN+rVV10": [6.6, 7.8, 8.6], "optB88-vdW": [1.9, 3.9, 5.3], "RPBE": [4.2, 5.8, 6.9], "range": [4.7, 3.9, 3.3], "range_without_RPBE": [4.7, 3.9, 3.3]}}}, "in_rev-vdW-DF2": {"apart": {"cyclo[CCCHCHCH]*": "C to 2 Al (×2); C to 1 Al (×2)", "cyclo[CCCCHCH]*": "C to 2 Al and 1 Ru; C to 1 Al (×3); C to 2 Al", "H*": "H to 1 Al"}, "along_the_path": {"before": {"eV_against_the_top_on_the_structures_mesh": -1.44, "parting_C3–H4_Å": 1.09, "bonded": "C to 2 Al; C to 4 Al and 1 Ru"}, "top": {"eV_against_the_top_on_the_structures_mesh": 0.0, "parting_C3–H4_Å": 1.59, "bonded": "C to 2 Al (×2); C to 4 Al and 1 Ru; H to 2 Al and 1 Ru"}, "after": {"eV_against_the_top_on_the_structures_mesh": -0.52, "parting_C3–H4_Å": 2.48, "bonded": "C to 2 Al (×2); C to 4 Al and 1 Ru; H to 1 Ru"}}, "at_the_top": {"bonds_to_the_slab_Å": {"C1–Al(s)": [2.1, 2.12], "C2–Ru(s)": [2.12], "C2–Al(s)": [2.19, 2.19, 2.3, 2.3], "C3–Al(s)": [2.19, 2.24], "H4–Ru(s)": [1.96], "H4–Al(s)": [1.97, 1.98]}, "own_bonds_Å": {"C1–C2": 1.46, "C2–C3": 1.46, "C3–C5": 1.45, "C5–H6": 1.09, "C1–C7": 1.45, "C5–C7": 1.38, "C7–H8": 1.09}, "bader_charge_e": -2.76, "bader_charges_e": {"C1": -0.94, "C2": -0.91, "C3": -0.71, "H4": -0.14, "C5": -0.06, "H6": 0.02, "C7": -0.04, "H8": 0.02}, "work_function_eV": {"clean": 3.36, "with_it": 3.73}, "d_band_centre_of_the_bonded_atoms_when_clean_eV": -1.24, "largest_move_of_a_slab_atom_Å": 0.19, "wavenumbers_cm-1": "1322i 86 154 172 292 321 345 570 626 753 769 826 893 960 998 1012 1061 1085 1144 1177 1325 1408 3077 3102", "structure_Å": "C1 0.00 0.00 1.64; C2 -0.65 -1.00 0.81; C3 -1.27 -2.00 1.67; H4 -2.00 -3.03 0.69; C5 -1.00 -1.58 3.03; H6 -1.33 -2.11 3.92; C7 -0.26 -0.41 3.01; H8 0.09 0.13 3.89; Al(s) -0.89 1.19 0.16; Al(s) 1.46 -0.38 0.16; Ru(s) -0.59 -0.92 -1.32; Al(s) -2.70 -1.28 0.09; Al(s) -0.12 -3.01 0.10; Ru(s) -2.24 -3.39 -1.22"}}, "run_times": ["a search for a fragment's poses with the learned potential PET-MAD (92 atoms): 515 s on 16 vCPUs (AMD EPYC).", "a search for a step's saddles with the learned potential PET-MAD (92 atoms): 1,280 s on 16 vCPUs (Intel Xeon).", "rev-vdW-DF2 search for a saddle and its ends in our DFT code, with the learned potential PET-MAD choosing the steps, 2 runs (92 atoms): 378 to 703 s each on 16 vCPUs (AMD EPYC).", "rev-vdW-DF2 relaxation of a slab in our DFT code (84 atoms): 28 s on 16 vCPUs (AMD EPYC).", "rev-vdW-DF2 single point on a slab in our DFT code, with a search for lower electronic states, 3 runs (84 to 92 atoms): 19 to 351 s each on 16 vCPUs (AMD EPYC).", "r²SCAN+rVV10 single point on a slab in our DFT code, with a search for lower electronic states, 2 runs (84 to 92 atoms): 89 to 210 s each on 16 vCPUs (AMD EPYC).", "optB88-vdW single point on a slab in our DFT code, with a search for lower electronic states, 2 runs (84 to 92 atoms): 42 to 69 s each on 16 vCPUs (AMD EPYC).", "RPBE single point on a slab in our DFT code, with a search for lower electronic states, 2 runs (84 to 92 atoms): 21 to 43 s each on 16 vCPUs (AMD EPYC).", "searches for saddles and their ends with a learned potential, and not DFT (92 atoms): 38 s on one shared H100.", "rev-vdW-DF2 force constants of an adsorbate by finite differences in our DFT code, 2 runs (92 atoms): 382 to 454 s each on 16 vCPUs (AMD EPYC)."]}